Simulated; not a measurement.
{"series": "Fluorite oxides with 3 Ga on cation sites and 3 V on cation sites, in a cell of 32 formula units, stress-free", "what_changes": "the host", "about": "These values are gathered from the members' own records, and the series may have further members that aren't given here. A pair of members is compared in the methods that have both. The methods disagree on it if two put it in opposite orders, each by more than any stated margin, and it's otherwise too close to tell if one is within that margin. Signs are counted likewise. A percentage is null where the mean size is within the margin. Agreement between methods doesn't show that they're right.", "quantities": [{"quantity": "the monoclinic (P2₁/c) phase's energy over the polar phase's, in meV per formula unit", "methods_and_checks": ["DFT, from structures that the learned potential PET-MAD proposed. Each semilocal functional has its own relaxations, and any other method is a single point on those of r²SCAN+rVV10. The nearest checks against measurements follow, for r²SCAN+rVV10. The tetragonal phase's energy over the monoclinic's at 0 K, against the heats of that change in hot HfO2 and ZrO2: 28% too high on 2 values (mark 30%); the change is 98% off. This missed our marks. Whether the dopants with which one lab found a high remanent polarisation (Y, La, Sr, Ba, Nd, Sm and Er) favour polar over monoclinic HfO2, at 6.25%, more than those with a low one (Al, Ga, In, Mg, Co and Ni): 42 of 42 pairs go the right way. This met our marks. The order within either group wasn't tested. Which way HfO2's phases move with more Y, Sr, Ba, Mg or Ce, against experiment: 5 of 6 go the right way. This met our marks. The wrong one is Mg's."], "members": [{"member": "Hf0.5Zr0.5O2", "note": "The polar phase isn't kept in r²SCAN.", "r²SCAN+rVV10": -33.6, "PBEsol": -45.0, "LDA": -33.0, "HSE06": -57.3}, {"member": "HfO2", "r²SCAN+rVV10": -39.6, "r²SCAN": -52.2, "PBEsol": -50.0, "LDA": -39.1, "HSE06": -61.5}, {"member": "ZrO2", "note": "The polar phase isn't kept in LDA. Its own record lists a doubt. The cell that is listed as the polar phase is strongly distorted, and lies 27% of the way to the tetragonal phase.", "r²SCAN": -41.0, "PBEsol": -40.0, "HSE06": -52.9}]}, {"quantity": "the tetragonal (P4₂/nmc) phase's energy over the polar phase's, in meV per formula unit", "methods_and_checks": ["DFT, from structures that the learned potential PET-MAD proposed. Each semilocal functional has its own relaxations, and any other method is a single point on those of r²SCAN+rVV10. The nearest checks against measurements follow, for r²SCAN+rVV10. The tetragonal phase's energy over the monoclinic's at 0 K, against the heats of that change in hot HfO2 and ZrO2: 28% too high on 2 values (mark 30%); the change is 98% off. This missed our marks. Whether the dopants with which one lab found a high remanent polarisation (Y, La, Sr, Ba, Nd, Sm and Er) favour polar over monoclinic HfO2, at 6.25%, more than those with a low one (Al, Ga, In, Mg, Co and Ni): 42 of 42 pairs go the right way. This met our marks. The order within either group wasn't tested. Which way HfO2's phases move with more Y, Sr, Ba, Mg or Ce, against experiment: 5 of 6 go the right way. This met our marks. The wrong one is Mg's."], "members": [{"member": "Hf0.5Zr0.5O2", "note": "The polar phase isn't kept in r²SCAN. Its own record lists a doubt. The cell that is listed as tetragonal is so only on average. It has distorted with the cell's own period, and only 38% of the Hf and Zr that could have eight bonds keep them. An undistorted tetragonal phase would lie higher.", "r²SCAN+rVV10": -39.0, "PBEsol": -36.0, "LDA": -35.6, "HSE06": -45.5}, {"member": "HfO2", "note": "Its own record lists a doubt. The cell that is listed as tetragonal is so only on average. It has distorted with the cell's own period, and only 35% of the Hf and Zr that could have eight bonds keep them. An undistorted tetragonal phase would lie higher.", "r²SCAN+rVV10": -29.1, "r²SCAN": -32.3, "PBEsol": -27.9, "LDA": -24.3, "HSE06": -40.6}, {"member": "ZrO2", "note": "The polar phase isn't kept in LDA. Its own record lists a doubt. The cell that is listed as the polar phase is strongly distorted, and lies 27% of the way to the tetragonal phase. The cell that is listed as tetragonal is so only on average. It has distorted with the cell's own period, and only 46% of the Hf and Zr that could have eight bonds keep them. An undistorted tetragonal phase would lie higher.", "r²SCAN": -45.1, "PBEsol": -40.1, "HSE06": -47.3}]}, {"quantity": "the polar phase's gap, in eV", "methods_and_checks": ["DFT, from structures that the learned potential PET-MAD proposed. Each semilocal functional has its own relaxations, and any other method is a single point on those of r²SCAN+rVV10. The gap counts a defect's level. The nearest checks against measurements follow. The HSE06 gap, against a film of Hf0.5Zr0.5O2: 6% too high on 1 value (mark 10%). This met our marks."], "members": [{"member": "Hf0.5Zr0.5O2", "note": "The polar phase isn't kept in r²SCAN.", "r²SCAN+rVV10": 2.13, "PBEsol": 1.91, "LDA": 1.74, "HSE06": 3.27}, {"member": "HfO2", "r²SCAN+rVV10": 2.03, "r²SCAN": 2.18, "PBEsol": 1.83, "LDA": 1.68, "HSE06": 3.17}, {"member": "ZrO2", "note": "The polar phase isn't kept in LDA. Its own record lists a doubt. The cell that is listed as the polar phase is strongly distorted, and lies 27% of the way to the tetragonal phase.", "r²SCAN+rVV10": 2.24, "r²SCAN": 2.32, "PBEsol": 2.0, "HSE06": 3.39}], "agreement": {"margin": 0.03, "all methods": {"on_each_member's_sign": {"agree": 3, "disagree": 0}, "on_each_pair's_order": {"agree": 3, "disagree": 0}}, "PBEsol against r²SCAN+rVV10": {"on_each_member's_sign": {"agree": 3, "disagree": 0}, "on_each_pair's_order": {"agree": 3, "disagree": 0}, "mean_difference": -0.22, "mean_absolute_difference_as_percent_of_the_mean_size": 10.3, "mean_absolute_difference_in_changes_between_members_as_percent_of_their_mean_size": 19.0}, "HSE06 against r²SCAN+rVV10": {"on_each_member's_sign": {"agree": 3, "disagree": 0}, "on_each_pair's_order": {"agree": 3, "disagree": 0}, "mean_difference": 1.14, "mean_absolute_difference_as_percent_of_the_mean_size": 53.6, "mean_absolute_difference_in_changes_between_members_as_percent_of_their_mean_size": 4.8}, "LDA against r²SCAN+rVV10": {"on_each_member's_sign": {"agree": 2, "disagree": 0}, "on_each_pair's_order": {"agree": 1, "disagree": 0}, "mean_difference": -0.37, "mean_absolute_difference_as_percent_of_the_mean_size": 17.8, "mean_absolute_difference_in_changes_between_members_as_percent_of_their_mean_size": 40.0}, "r²SCAN against r²SCAN+rVV10": {"on_each_member's_sign": {"agree": 2, "disagree": 0}, "on_each_pair's_order": {"agree": 1, "disagree": 0}, "mean_difference": 0.115, "mean_absolute_difference_as_percent_of_the_mean_size": 5.4, "mean_absolute_difference_in_changes_between_members_as_percent_of_their_mean_size": 33.3}}}]}